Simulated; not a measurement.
{"subject": "a clean grain boundary", "material": "Ir (fcc)", "boundary": "Σ3 (55-1)/(117)[1-10] asymmetric tilt boundary", "method": "Plane-wave PAW DFT in our DFT code, at 0 K, without vibrations or spin–orbit coupling. The cell is a periodic bicrystal of 47 atoms, with two equivalent boundaries about 13 Å apart. r²SCAN relaxed its atoms (to 0.01 eV/Å, from a shaken start in place of the program's test for saddles) and its third vector, with the other two held at r²SCAN's bulk lattice. The boundary's energy is the bicrystal's excess over the perfect crystal, on the same k-points in the plane. The work of separation is the energy to part one boundary into two faces in the same repeat, so it has no plastic work and no larger reconstruction. The faces are as the cut leaves them, and may keep part of the boundary. r²SCAN relaxed the faces on a coarser mesh, and their energy is on the bicrystal's. The values in PBEsol and RPBE are single points on r²SCAN's structures, scaled evenly to each method's own bulk volume. The bicrystal's mesh has 128 k-points, a Gaussian smearing of 0.15 eV is extrapolated to none, and the smooth cutoff's middle is 570 eV in r²SCAN, 450 eV in PBEsol and 450 eV in RPBE. The search for lower electronic states was on for these energies.", "search": "Potentials only proposed the structures. 3,580 trials, many with annealing, varied the grains' slide and the boundary's number of atoms, in repeats of up to 2 coincidence cells. Most ran on the learned potential NEP89, and the learned potential PET-MAD ranked the best. The first two searches, which were independent, ended on the same energy. r²SCAN relaxed 2 candidates, and this is the lowest that ended soundly, or the simplest within 0.003 J/m² plus 0.7% of it. The cut is the weakest that the potential found among 31 flat and wavy ones, with the two weakest compared in r²SCAN.", "lab_check": "This sort missed its lab check, of clean boundaries in metals. The median of three of our higher-energy boundaries stood for a polycrystal. The energies were measured hot, and ours are at 0 K. Works of separation are unchecked.", "our_tests": "These are of samples from all our crystals. Of 62 boundaries searched again, about three times as long and from other seeds, 4 fell by 3 to 5% in energy and no other by over 1%. In 30, grains 1.7 times as thick changed the energy by 1.3% on average (at most 6.5%), and the excess volume by 0.03 Å (10% of its mean). Relaxing 13 again, with no symmetry and the program's own tolerances and test for saddles, left 12 within 0.5%, while one grain of the other transformed. On six, VASP's r²SCAN was within 3% of our DFT code's in the work of separation, and in the energy within 4%, or 0.003 J/m² for a twin of 0.02.", "geometry": {"disorientation_deg": 60.0, "lower_grain's_directions": {"x": "[1-10]", "y": "[-1 -1 -10]"}, "r²SCAN_lattice_constants_A": [3.845, 3.845, 3.845], "in_series": ["the misorientation of the (111) twin, on other planes through [1-10], at 43.3° (the plane's inclination to (111))"]}, "boundary_energy_J_m2": {"r²SCAN": 1.254, "PBEsol": 1.346, "RPBE": 1.14}, "work_of_separation_J_m2": {"r²SCAN": 5.01, "PBEsol": 5.35, "RPBE": 4.11}, "agreement": "The methods agree on the sign of the boundary's energy, and span 16% of r²SCAN's value. The methods agree on the sign of the work of separation, and span 25% of r²SCAN's value.", "r²SCAN_form": {"about": "A bond joins atoms within 3.28 Å. An atom is disturbed if its nearest shells, of twelve or more atoms, lie, as a root mean square, over a tenth of the shortest bond from their places in either grain. A hole's radius is the distance from its middle to the nearest nucleus. Counts are for one boundary.", "excess_volume_A3_per_A2": 0.24, "repeat_in_coincidence_cells": 1, "repeat's_area_A2": 26.4, "the_boundary's_plane_is": "no mirror or glide plane", "disturbed_atoms_per_nm2": 30.3, "net_bonds_missing_per_nm2": 15.2, "bonds_cut_in_separation_per_nm2": 49.3, "shortest_distances_A": {"bicrystal": {"Ir–Ir": 2.6}, "bulk": {"Ir–Ir": 2.72}}, "roomiest_hole's_radius_A": {"bicrystal": 2.07, "bulk": 1.92}}, "r²SCAN_sites": {"about": "The 10 most disturbed of the boundary's unlike sites, and then the bulk's.", "columns": ["element", "height_over_the_boundary_A", "in_each_repeat", "bonds", "shortest_bond_A", "mean_bond_A", "voronoi_volume_A3", "bader_charge_e"], "rows": [["Ir", 1.05, 1, 11, 2.65, 2.78, 16.1, 0.0], ["Ir", 0.37, 1, 12, 2.64, 2.7, 13.9, -0.05], ["Ir", -1.21, 1, 11, 2.62, 2.68, 14.4, -0.04], ["Ir", -1.49, 1, 11, 2.67, 2.77, 16.2, 0.0], ["Ir", 1.96, 1, 11, 2.6, 2.68, 14.3, -0.01], ["Ir", -0.58, 1, 11, 2.6, 2.7, 14.6, 0.0], ["Ir", 0.76, 1, 10, 2.62, 2.69, 15.6, 0.03], ["Ir", -2.73, 1, 11, 2.65, 2.71, 14.9, -0.02], ["Ir", 3.38, 1, 12, 2.62, 2.73, 14.3, 0.0], ["Ir", 2.83, 1, 12, 2.63, 2.72, 14.3, 0.0], ["Ir", "bulk", null, 12, 2.72, 2.72, 14.2, 0.0]]}, "r²SCAN_other_forms": [{"repeat_in_coincidence_cells": 1, "boundary_energy_J_m2": 1.436, "excess_volume_A3_per_A2": 0.18}], "r²SCAN_structure": {"about": "The relaxed bicrystal, in Cartesian Å. One boundary lies at z = 12.89, and the other at about -1.", "cell": [[2.719, 0.0, 0.0], [1.359, 9.708, 0.0], [1.359, 1.717, 25.78]], "atoms": ["Ir 2.72 6.72 0.05", "Ir 1.36 0.74 0.33", "Ir 1.36 4.55 1.06", "Ir 1.36 8.43 1.57", "Ir 2.72 2.45 2.07", "Ir 2.72 6.28 2.65", "Ir 1.36 0.41 3.16", "Ir 1.36 4.16 3.71", "Ir 1.36 8.00 4.24", "Ir 2.72 2.10 4.82", "Ir 2.72 5.89 5.32", "Ir 2.72 9.71 5.86", "Ir 1.36 3.82 6.41", "Ir 4.08 7.61 6.91", "Ir 2.72 1.71 7.49", "Ir 2.72 5.55 8.02", "Ir 2.72 9.30 8.57", "Ir 1.36 3.43 9.08", "Ir 4.08 7.26 9.65", "Ir 2.72 1.28 10.16", "Ir 2.72 5.16 10.67", "Ir 2.72 8.97 11.40", "Ir 1.36 2.98 11.68", "Ir 4.08 6.87 12.31", "Ir 2.72 4.69 13.26", "Ir 2.72 1.93 13.65", "Ir 4.08 9.01 13.94", "Ir 4.08 6.32 14.85", "Ir 1.36 3.60 15.31", "Ir 2.72 10.63 15.72", "Ir 2.72 8.06 16.27", "Ir 2.72 5.31 16.92", "Ir 2.72 2.63 17.42", "Ir 4.08 9.73 17.93", "Ir 4.08 7.09 18.45", "Ir 4.08 4.34 19.06", "Ir 1.36 1.70 19.58", "Ir 2.72 8.79 20.08", "Ir 2.72 6.11 20.59", "Ir 2.72 3.37 21.24", "Ir 4.08 10.50 21.78", "Ir 4.08 7.82 22.20", "Ir 4.08 5.11 22.65", "Ir 4.08 2.42 23.56", "Ir 2.72 9.50 23.85", "Ir 2.72 6.74 24.25", "Ir 4.08 4.56 25.20"]}, "run_times": ["search for the boundary's low forms, on the learned potential NEP89 (in LAMMPS) and the learned potential PET-MAD, 2 runs: 390 to 839 s each on 16 vCPUs (AMD EPYC, Intel Xeon).", "r²SCAN relaxation of the bulk, in our DFT code (1 atoms): 14 s on 16 vCPUs (AMD EPYC).", "r²SCAN relaxation of one form of the boundary, with single points of it and of the perfect crystal, in our DFT code, 2 runs (47 to 48 atoms): 271 to 283 s each on 16 vCPUs (AMD EPYC).", "r²SCAN single points of the bicrystal and the perfect crystal, in our DFT code, 2 runs (47 to 48 atoms): 1,899 to 2,030 s each on 16 vCPUs (AMD EPYC).", "search for the weakest cut, on the learned potential PET-MAD (47 atoms): 40 s on 16 vCPUs (AMD EPYC).", "r²SCAN relaxation and single point of the cleaved cell, in our DFT code, 2 runs (47 atoms): 995 to 1,274 s each on 16 vCPUs (AMD EPYC).", "PBEsol relaxation of the bulk, in our DFT code (1 atoms): 16 s on 16 vCPUs (AMD EPYC).", "PBEsol single points of the bicrystal and the perfect crystal, in our DFT code (47 atoms): 890 s on 16 vCPUs (AMD EPYC).", "PBEsol single point of the cleaved cell, in our DFT code (47 atoms): 280 s on 16 vCPUs (AMD EPYC).", "RPBE relaxation of the bulk, in our DFT code (1 atoms): 12 s on 16 vCPUs (AMD EPYC).", "RPBE single points of the bicrystal and the perfect crystal, in our DFT code (47 atoms): 857 s on 16 vCPUs (AMD EPYC).", "RPBE single point of the cleaved cell, in our DFT code (47 atoms): 240 s on 16 vCPUs (AMD EPYC)."]}